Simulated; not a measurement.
{"series": "On CoCl₂(10-14) with one added CoCl₂ unit, one Co atom takes one H after another", "what_changes": "their number", "about": "These values are gathered from the members' own records, and the series may have further members that aren't given here. A pair of members is compared in the methods that have both. The methods disagree on it if two put it in opposite orders, each by more than any stated margin, and it's otherwise too close to tell if one is within that margin. Signs are counted likewise. A percentage is null where the mean size is within the margin. Agreement between methods doesn't show that they're right.", "quantities": [{"quantity": "the energy to take up the last ligand from its acid, in eV", "methods_and_checks": ["A model of a step in thermal atomic layer etching. Materials and reagents are varied systematically, so this pair needn't be a known or workable etch. Each value is the energy of its equation's right side less the left, so a large positive one is a very unfavourable step. What isn't in square brackets is a gas. Each gas is the one written molecule, though some would condense or form dimers, as those of Al and Ga do strongly. Plane-wave PAW DFT, with no zero-point terms. Learned potentials proposed the structures, r²SCAN+rVV10 converged them, and any other method is a single point on those. RPBE has no dispersion term, so can put a state that dispersion binds, as it does a large adsorbed molecule, far too high. This sort missed our check against the temperatures at which chlorosilanes and TiCl₄ begin to etch fluoride powders, which tests only an order. Over 17 cases, the energy of an atom's whole removal from one flat face in r²SCAN+rVV10 put 28 of 38 like pairs (74%) in the measured order, where the mark was 75% and chance gives 50%. Those cases rest on seven slabs, and no other ligand or sort of surface was tested. With two or more ligands on the atom, one search alone can miss a far lower form. "], "members": [{"member": "1", "note": "[surface] + H₂ → [Co with 1 H] + HCl. It starts from a rebuilt surface, 0.15 eV below the prepared one in r²SCAN+rVV10, in which the Co atom has moved 2.9 Å and has 4 Cl as neighbours. With 1 H, the Co atom has moved 3.8 Å from its place in the rebuilt surface. HSE06-D3(BJ) and rev-vdW-DF2 are less sure here. Its own record lists a doubt.", "r²SCAN+rVV10": 1.32, "HSE06-D3(BJ)": 1.38, "rev-vdW-DF2": 1.03, "RPBE": 0.88, "ωB97M-V": 1.44}, {"member": "2", "note": "[Co with 1 H] + H₂ → [Co with 2 H] + HCl. It starts from a rebuilt surface, 0.15 eV below the prepared one in r²SCAN+rVV10, in which the Co atom has moved 2.9 Å and has 4 Cl as neighbours. With 1 H, the Co atom has moved 3.8 Å from its place in the rebuilt surface. In r²SCAN+rVV10 another spin of the surface lies within 0.3 eV, which the other methods didn't calculate and may prefer. With 2 H, the Co atom has moved 3.2 Å from its place in the rebuilt surface. By DFT, the surface with 2 H on its Co atom and 2 Cl fewer is metastable by about 0.4 eV. HSE06-D3(BJ), RPBE and rev-vdW-DF2 are less sure here. Its own record lists a doubt.", "r²SCAN+rVV10": 1.19, "HSE06-D3(BJ)": 1.81, "RPBE": 0.37}]}, {"quantity": "the energy for the atom to leave with its ligands, in eV", "methods_and_checks": ["A model of a step in thermal atomic layer etching. Materials and reagents are varied systematically, so this pair needn't be a known or workable etch. Each value is the energy of its equation's right side less the left, so a large positive one is a very unfavourable step. What isn't in square brackets is a gas. Each gas is the one written molecule, though some would condense or form dimers, as those of Al and Ga do strongly. Plane-wave PAW DFT, with no zero-point terms. Learned potentials proposed the structures, r²SCAN+rVV10 converged them, and any other method is a single point on those. RPBE has no dispersion term, so can put a state that dispersion binds, as it does a large adsorbed molecule, far too high. This sort missed our check against the temperatures at which chlorosilanes and TiCl₄ begin to etch fluoride powders, which tests only an order. Over 17 cases, the energy of an atom's whole removal from one flat face in r²SCAN+rVV10 put 28 of 38 like pairs (74%) in the measured order, where the mark was 75% and chance gives 50%. Those cases rest on seven slabs, and no other ligand or sort of surface was tested. With two or more ligands on the atom, one search alone can miss a far lower form. "], "members": [{"member": "1", "note": "[Co with 1 H] → [vacancy] + CoHCl. It starts from a rebuilt surface, 0.15 eV below the prepared one in r²SCAN+rVV10, in which the Co atom has moved 2.9 Å and has 4 Cl as neighbours. With 1 H, the Co atom has moved 3.8 Å from its place in the rebuilt surface. HSE06-D3(BJ) and rev-vdW-DF2 are less sure here. Its own record lists a doubt.", "r²SCAN+rVV10": 1.95, "HSE06-D3(BJ)": 1.58, "rev-vdW-DF2": 2.11, "RPBE": 1.08, "ωB97M-V": 1.47}, {"member": "2", "note": "[Co with 2 H] → [vacancy] + CoH₂. It starts from a rebuilt surface, 0.15 eV below the prepared one in r²SCAN+rVV10, in which the Co atom has moved 2.9 Å and has 4 Cl as neighbours. In r²SCAN+rVV10 another spin of the surface lies within 0.3 eV, which the other methods didn't calculate and may prefer. With 2 H, the Co atom has moved 3.2 Å from its place in the rebuilt surface. By DFT, the surface with 2 H on its Co atom and 2 Cl fewer is metastable by about 0.4 eV. HSE06-D3(BJ), RPBE and rev-vdW-DF2 are less sure here. Its own record lists a doubt.", "r²SCAN+rVV10": 2.42, "HSE06-D3(BJ)": 1.34, "RPBE": 2.18}]}, {"quantity": "the energy of the whole removal from this site, in eV", "methods_and_checks": ["A model of a step in thermal atomic layer etching. Materials and reagents are varied systematically, so this pair needn't be a known or workable etch. Each value is the energy of its equation's right side less the left, so a large positive one is a very unfavourable step. What isn't in square brackets is a gas. Each gas is the one written molecule, though some would condense or form dimers, as those of Al and Ga do strongly. Plane-wave PAW DFT, with no zero-point terms. Learned potentials proposed the structures, r²SCAN+rVV10 converged them, and any other method is a single point on those. RPBE has no dispersion term, so can put a state that dispersion binds, as it does a large adsorbed molecule, far too high. This sort missed our check against the temperatures at which chlorosilanes and TiCl₄ begin to etch fluoride powders, which tests only an order. Over 17 cases, the energy of an atom's whole removal from one flat face in r²SCAN+rVV10 put 28 of 38 like pairs (74%) in the measured order, where the mark was 75% and chance gives 50%. Those cases rest on seven slabs, and no other ligand or sort of surface was tested. With two or more ligands on the atom, one search alone can miss a far lower form. "], "members": [{"member": "1", "note": "[surface] + H₂ → [vacancy] + CoHCl + HCl. It starts from a rebuilt surface, 0.15 eV below the prepared one in r²SCAN+rVV10, in which the Co atom has moved 2.9 Å and has 4 Cl as neighbours. HSE06-D3(BJ) and rev-vdW-DF2 are less sure here. Its own record lists a doubt.", "r²SCAN+rVV10": 3.27, "HSE06-D3(BJ)": 2.96, "rev-vdW-DF2": 3.14, "RPBE": 1.96, "ωB97M-V": 2.9}, {"member": "2", "note": "[surface] + 2 H₂ → [vacancy] + CoH₂ + 2 HCl. It starts from a rebuilt surface, 0.15 eV below the prepared one in r²SCAN+rVV10, in which the Co atom has moved 2.9 Å and has 4 Cl as neighbours. HSE06-D3(BJ), RPBE and rev-vdW-DF2 are less sure here. Its own record lists a doubt.", "r²SCAN+rVV10": 4.93, "HSE06-D3(BJ)": 4.52, "rev-vdW-DF2": 4.7, "RPBE": 3.43, "ωB97M-V": 4.5}], "agreement": {"margin": 0.03, "all methods but RPBE": {"on_each_member's_sign": {"agree": 2, "disagree": 0}, "on_each_pair's_order": {"agree": 1, "disagree": 0}}, "all methods": {"on_each_member's_sign": {"agree": 2, "disagree": 0}, "on_each_pair's_order": {"agree": 1, "disagree": 0}}, "HSE06-D3(BJ) against r²SCAN+rVV10": {"on_each_member's_sign": {"agree": 2, "disagree": 0}, "on_each_pair's_order": {"agree": 1, "disagree": 0}, "mean_difference": -0.36, "mean_absolute_difference_as_percent_of_the_mean_size": 8.8, "mean_absolute_difference_in_changes_between_members_as_percent_of_their_mean_size": 6.0}, "rev-vdW-DF2 against r²SCAN+rVV10": {"on_each_member's_sign": {"agree": 2, "disagree": 0}, "on_each_pair's_order": {"agree": 1, "disagree": 0}, "mean_difference": -0.18, "mean_absolute_difference_as_percent_of_the_mean_size": 4.4, "mean_absolute_difference_in_changes_between_members_as_percent_of_their_mean_size": 6.0}, "ωB97M-V against r²SCAN+rVV10": {"on_each_member's_sign": {"agree": 2, "disagree": 0}, "on_each_pair's_order": {"agree": 1, "disagree": 0}, "mean_difference": -0.4, "mean_absolute_difference_as_percent_of_the_mean_size": 9.8, "mean_absolute_difference_in_changes_between_members_as_percent_of_their_mean_size": 3.6}, "RPBE against r²SCAN+rVV10": {"on_each_member's_sign": {"agree": 2, "disagree": 0}, "on_each_pair's_order": {"agree": 1, "disagree": 0}, "mean_difference": -1.4, "mean_absolute_difference_as_percent_of_the_mean_size": 34.3, "mean_absolute_difference_in_changes_between_members_as_percent_of_their_mean_size": 11.4}}}, {"quantity": "the energy of the whole removal from the bulk crystal, in eV", "methods_and_checks": ["A model of a step in thermal atomic layer etching. Materials and reagents are varied systematically, so this pair needn't be a known or workable etch. Each value is the energy of its equation's right side less the left, so a large positive one is a very unfavourable step. What isn't in square brackets is a gas. Each gas is the one written molecule, though some would condense or form dimers, as those of Al and Ga do strongly. Plane-wave PAW DFT, with no zero-point terms. Learned potentials proposed the structures, r²SCAN+rVV10 converged them, and any other method is a single point on those. RPBE has no dispersion term, so can put a state that dispersion binds, as it does a large adsorbed molecule, far too high. This sort missed our check against the temperatures at which chlorosilanes and TiCl₄ begin to etch fluoride powders, which tests only an order. Over 17 cases, the energy of an atom's whole removal from one flat face in r²SCAN+rVV10 put 28 of 38 like pairs (74%) in the measured order, where the mark was 75% and chance gives 50%. Those cases rest on seven slabs, and no other ligand or sort of surface was tested. With two or more ligands on the atom, one search alone can miss a far lower form. "], "members": [{"member": "1", "note": "[Co's share of the crystal] + H₂ → CoHCl + HCl. Its own record lists a doubt.", "r²SCAN+rVV10": 4.02, "HSE06-D3(BJ)": 3.93, "rev-vdW-DF2": 3.59, "RPBE": 2.36, "ωB97M-V": 3.95}, {"member": "2", "note": "[Co's share of the crystal] + 2 H₂ → CoH₂ + 2 HCl. Its own record lists a doubt.", "r²SCAN+rVV10": 5.67, "HSE06-D3(BJ)": 5.49, "rev-vdW-DF2": 5.15, "RPBE": 3.83, "ωB97M-V": 5.55}], "agreement": {"margin": 0.03, "all methods but RPBE": {"on_each_member's_sign": {"agree": 2, "disagree": 0}, "on_each_pair's_order": {"agree": 1, "disagree": 0}}, "all methods": {"on_each_member's_sign": {"agree": 2, "disagree": 0}, "on_each_pair's_order": {"agree": 1, "disagree": 0}}, "HSE06-D3(BJ) against r²SCAN+rVV10": {"on_each_member's_sign": {"agree": 2, "disagree": 0}, "on_each_pair's_order": {"agree": 1, "disagree": 0}, "mean_difference": -0.135, "mean_absolute_difference_as_percent_of_the_mean_size": 2.8, "mean_absolute_difference_in_changes_between_members_as_percent_of_their_mean_size": 5.5}, "rev-vdW-DF2 against r²SCAN+rVV10": {"on_each_member's_sign": {"agree": 2, "disagree": 0}, "on_each_pair's_order": {"agree": 1, "disagree": 0}, "mean_difference": -0.475, "mean_absolute_difference_as_percent_of_the_mean_size": 9.8, "mean_absolute_difference_in_changes_between_members_as_percent_of_their_mean_size": 5.5}, "ωB97M-V against r²SCAN+rVV10": {"on_each_member's_sign": {"agree": 2, "disagree": 0}, "on_each_pair's_order": {"agree": 1, "disagree": 0}, "mean_difference": -0.095, "mean_absolute_difference_as_percent_of_the_mean_size": 2.0, "mean_absolute_difference_in_changes_between_members_as_percent_of_their_mean_size": 3.0}, "RPBE against r²SCAN+rVV10": {"on_each_member's_sign": {"agree": 2, "disagree": 0}, "on_each_pair's_order": {"agree": 1, "disagree": 0}, "mean_difference": -1.75, "mean_absolute_difference_as_percent_of_the_mean_size": 36.1, "mean_absolute_difference_in_changes_between_members_as_percent_of_their_mean_size": 10.9}}}]}